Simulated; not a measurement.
{"formula": "CeHfTi2O8", "space_group": "I-4", "property": "effective masses", "method": {"name": "r²SCAN without spin–orbit coupling or phonons, as the bare bands' conductivity masses, averaged over each edge's carriers at 300 K", "program": "The DFT code and BoltzTraP2 26.3.1"}, "notes": ["A carrier's mass is the harmonic mean over directions.", "The distance to the next band is the least at one k-point, among the states within 0.1 eV of the edge.", "Values are capped at 50 mₑ. A heavier mass is only rough, and the interpolation's noise can make it far too light.", "Coordinates of k are in the reciprocal axes of the conventional cell.", "The remaining notes are on the crystal's structure and ground state.", "The gap in r²SCAN is typically 20 to 30% too narrow, by our tests.", "With spin–orbit coupling a gap in r²SCAN is usually too narrow, so it needn't be nearer the real one than the gap without."], "caution": "Some of these results are doubtful; see the notes after them.", "structure": {"cell": {"a": 5.048, "c": 10.748}, "sites": [["Ce", "2a", 0, 0, 0], ["Hf", "2c", 0, 0.5, 0.25], ["Ti", "2b", 0, 0, 0.5], ["Ti", "2d", 0, 0.5, 0.75], ["O", "8g", 0.1674, 0.262, 0.4097], ["O", "8g", 0.1897, 0.7608, 0.8309]], "relaxed_in": "r²SCAN", "starting_structure": "a calculated one from the Alexandria database"}, "values": {"electron_mass_mₑ": "over 50", "electron_masses_by_direction_mₑ": {"in the ab plane": "over 50", "along c": "over 50"}, "electron_density_of_states_mass_mₑ": "over 50", "conduction_bottom_at": "near k = (0.56, 0.23, 0)", "distance_to_the_next_conduction_band_eV": 0.0, "hole_mass_mₑ": 1.9, "hole_masses_by_direction_mₑ": {"in the ab plane": 2.0, "along c": 1.7}, "hole_density_of_states_mass_mₑ": 4.9, "effective_density_of_valence_states_at_300_K_per_cm3": 2.7e+20, "valence_top_at": "near k = (0.6, 0.05, 0)", "distance_to_the_next_valence_band_eV": 0.0}, "ground_state": {"method": "r²SCAN", "program": "dft", "energy_above_hull_meV_per_atom": 51, "magnetic_order": "none"}, "notes_on_the_results": {"notes": ["Electrons, whose edge lies at a point near k = (0.56, 0.23, 0): 79 mₑ in the ab plane and 250 along c, with a harmonic mean of 100. Their density-of-states mass, with all bands and valleys, is 55 mₑ. At the edge's own wavevector, the next band lies 0.05 eV higher. Among the states within 0.1 eV of the edge, that vertical distance falls to zero.", "HSE06 puts the conduction bottom at zone-boundary point k = (0.5, 0, 0.5), so the electrons' masses may differ from these.", "The conduction band may be cerium's 4f, which r²SCAN misplaces."], "on_the_method": {"known_error": "We have no test on bands as narrow as its electrons', whose masses depend strongly on the functional, and whose real carriers often hop as small polarons."}}, "run_times": {"this_property": ["r²SCAN single point with band energies, 2 runs (12 atoms, 75 k-points): 8 s (bands at 2 k-points) and 27 s (bands at 67 k-points) on 4 vCPUs (Intel Xeon).", "r²SCAN single point with band energies, 4 runs (12 atoms, 75 k-points): from 16 s (bands at 279 k-points) to 45 s (bands at 262 k-points) on 16 vCPUs (Intel Xeon), summing to 2.0 min.", "BoltzTraP2, band interpolation and Boltzmann transport (12 atoms, 10 bands, 576 irreducible k-points): 11 s on 4 vCPUs (AMD EPYC).", "Together these used 36 vCPU-minutes."]}}